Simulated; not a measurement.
{"formula": "V2MnIr2CuAl2", "space_group": "P-4m2", "property": "Bader charges", "method": {"name": "r²SCAN, with Bader's analysis of the density", "program": "our DFT code", "known_error": "In our tests on over 100 crystals, our DFT code's and VASP's mean charges of an element differed by 0.01 e in the median, and by about 0.3 e at most, in perchlorates, where our DFT code's match a calculation with all the electrons."}, "notes": ["A Bader charge is not an oxidation state: in a salt it's usually smaller, and in an alloy it also counts how the atoms share the space.", "Our own script averages the atoms' charges, and gives any maximum of the density on a bond between two like atoms of a non-metal or metalloid to those atoms.", "Electrons between the atoms, as in an electride, count as an atom's unless the density has a maximum there.", "The values leave out spin–orbit coupling.", "The remaining notes are on the crystal's structure and ground state.", "r²SCAN can give a metal moments that are too large, or that the real one lacks, and can choose the wrong order."], "structure": {"cell": {"a": 4.236, "c": 5.968}, "sites": [["V", "2g", 0, 0.5, 0.2452], ["Mn", "1a", 0, 0, 0], ["Ir", "1b", 0.5, 0.5, 0], ["Ir", "1d", 0, 0, 0.5], ["Cu", "1c", 0.5, 0.5, 0.5], ["Al", "2g", 0, 0.5, 0.7424]], "relaxed_in": "r²SCAN", "starting_structure": "a calculated one from the Open Quantum Materials Database"}, "values": {"mean_charges_e": {"V": 1.12, "Mn": 0.12, "Ir": -2.88, "Cu": -0.45, "Al": 1.93}, "mean_basin_volumes_Å3": {"V": 9.6, "Mn": 12.3, "Ir": 25.5, "Cu": 13.2, "Al": 5.7}}, "ground_state": {"method": "r²SCAN", "program": "our DFT code", "energy_above_hull_meV_per_atom": 88, "magnetic_order": "antiferromagnetic"}, "run_times": {"this_property": ["Our DFT code, r²SCAN single point with Bader charges (16 atoms, 432 k-points, spin-polarised): 1.9 min on 16 vCPUs (Intel Xeon)."]}}